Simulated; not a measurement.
{"material": "amorphous SiO₂/largely crystalline HfO₂ with an oxide layer of 50% Mg and 50% Ti", "family": "dipole layers between amorphous silica and largely crystalline hafnia", "design": {"dopant": "Mg", "codopant": "Ti", "share": 50}, "added_cations_1e14_per_cm2": {"Mg": 3.63, "Ti": 3.63}, "method": "Learned potentials made this structure. NEP89 quenched the two films, and PET-MAD relaxed them, and then, with every mass set to 25 u, melted the middle of the stack at 5000 K, held it at 3200 K for 4.5 ps, cooled it to 1400 K in 9 ps and then to 100 K, and relaxed it. r²SCAN at 500 eV (PAW, Γ point, dipole correction) then relaxed it for up to 12 steps, towards 0.12 eV/Å. Atoms tagged 0 stayed where the potentials put them, and those tagged 2 moved as one body. The undoped stacks' and crystalline oxides' values were calculated beforehand in the DFT code, with the same PAW files. A threshold shift is the vacuum step of a blank, which is the same stack with a layer of HfO₂, less this stack's.", "check_against_measurements": "This method missed its check: for six elements, differences between mean shifts were 0.32 V off, where 0.25 was allowed and predicting no change gives 0.44. That supports a large change's direction, and not its size. The other quantities are unchecked. Measured with Ti alone, in other stacks: about +0.25 V for 1 nm of its oxide (Maeng et al., Applied Physics Letters 96, 082905, 2010).", "limits": "There is no silicon channel, gate metal or fixed charge, and the layer was put at the interface by hand. The potentials have no explicit long-range electrostatics. PET-MAD's energies favour large dipoles more than r²SCAN's do, so it probably exaggerates differences between layers. The slab's free faces can set its gap. The melt's height is fixed by an assumed volume for each oxide, which the added thickness mostly repeats.", "note": "This is one small glass. Its step scatters from glass to glass by 0.6 to 1.2 V, depending on the layer, so only the mean of many is a prediction. A state's shares are as the DFT code divides it among the atoms, and another division would give other shares.", "zero_of_the_shifts": "The blank only adds HfO₂ to HfO₂, which should shift nothing, yet its vacuum step lies 0.26 ± 0.05 V from that of the stack with no layer, for an unknown cause. So the zero of these shifts is unsure by about that much, and those from the blank were mostly more negative than the measured ones. This layer's mean shift is negative from the blank and positive from the stack with no layer, so the calculation doesn't show which way it moves a threshold.", "threshold_shift_of_all_cells_V": {"mean": -0.203, "standard_error": 0.084, "cells": 128, "mean_from_the_stack_with_no_layer": 0.062}, "r2SCAN": {"vacuum_step_hafnia_less_silica_eV": -1.181, "slab_gap_eV": 3.094, "highest_filled_state_shares": {"O": 0.95, "Si": 0.0, "Hf": 0.05, "Mg": 0.0, "Ti": 0.0}, "lowest_empty_state_shares": {"O": 0.23, "Si": 0.0, "Hf": 0.06, "Mg": 0.0, "Ti": 0.71}, "threshold_shift_V": -0.677, "largest_force_left_eV_per_angstrom": 0.086, "dopants": {"Mg": {"effective_coordination_number": 3.91, "oxygen_bond_angstrom": 2.008, "share_of_its_oxygens_on_Si": 0.38, "share_of_its_oxygens_on_Hf": 0.62}, "Ti": {"effective_coordination_number": 4.31, "oxygen_bond_angstrom": 1.879, "share_of_its_oxygens_on_Si": 0.22, "share_of_its_oxygens_on_Hf": 0.78}}, "Si_O_Si_bridges": 41, "oxygens_on_one_Si": 14, "O_O_bonds": 0}, "structure_from_the_learned_potentials": {"cell_angstrom": [10.5, 10.5, 29.0], "elements": "O O Si O Si O O O O O Si Si O O O O O O O Si O O Si O O O O O Si O O O O Si O Si O Si O O Si O O O Si O O O Si O Si Si Si Si Si O O O O O O O O O Si Si Si Si O Si O Si Hf O O O Hf Hf O O O O O O Hf Hf O O O O O O O O O O O O O O O Hf Hf O O Hf Hf O O Hf Hf O O O Hf O O Hf Hf Hf O Hf O O O O O Hf O O Hf Hf O Hf O O O O Hf Hf O O Hf Hf O O Mg O Mg Mg O O Ti O O O Ti O Mg Ti O O O Ti", "tags": "00010011011110000011101100110101000001010110010010111111110011111000000011221221212122212111122122222211211112222122112211212112221121111212111211111111111111111111", "positions_angstrom": [[3.497, 2.172, 6.499], [4.709, 10.22, 8.826], [0.591, 2.062, 8.861], [7.464, 2.563, 9.668], [2.102, 1.363, 6.509], [1.678, 7.81, 5.401], [0.934, 1.974, 10.423], [1.507, 3.152, 12.829], [9.574, 1.588, 8.517], [8.796, 0.357, 10.571], [6.878, 4.024, 9.971], [9.285, 5.116, 11.568], [5.597, 3.945, 10.956], [1.025, 2.388, 5.844], [9.637, 4.157, 6.592], [4.038, 8.484, 6.053], [7.383, 0.137, 8.468], [5.687, 0.768, 6.659], [1.918, 6.559, 13.67], [3.964, 3.86, 10.957], [10.058, 6.281, 10.681], [10.448, 8.305, 9.134], [4.623, 1.145, 9.914], [7.867, 4.929, 10.84], [1.365, 6.654, 7.782], [8.922, 6.267, 8.213], [7.811, 7.544, 10.193], [2.364, 7.551, 10.032], [2.509, 8.99, 6.159], [4.988, 6.091, 15.089], [2.26, 10.498, 5.634], [5.604, 0.825, 11.151], [4.19, 7.248, 8.43], [8.236, 1.189, 9.336], [9.948, 6.637, 5.866], [6.011, 10.142, 7.8], [7.526, 5.428, 6.172], [3.743, 6.653, 9.838], [5.747, 3.474, 6.574], [2.427, 6.938, 16.311], [4.978, 2.168, 7.114], [3.418, 5.034, 9.931], [9.866, 3.635, 11.509], [4.911, 2.234, 8.757], [9.001, 5.64, 6.721], [5.05, 6.908, 10.76], [5.216, 6.1, 6.534], [1.629, 1.094, 8.058], [7.004, 3.071, 15.312], [0.963, 3.523, 8.221], [1.808, 7.613, 14.965], [9.271, 7.17, 9.524], [6.243, 10.393, 12.364], [0.406, 2.455, 11.878], [6.533, 7.46, 11.253], [3.587, 2.27, 10.718], [5.381, 10.317, 13.715], [9.748, 9.081, 12.34], [6.573, 4.87, 8.627], [2.074, 9.091, 7.712], [7.723, 0.348, 12.82], [6.287, 8.976, 11.635], [10.208, 1.208, 12.603], [7.174, 1.444, 15.312], [9.173, 0.03, 12.12], [6.244, 4.941, 7.02], [4.938, 7.596, 7.062], [1.471, 7.997, 8.707], [6.199, 8.6, 7.334], [1.042, 6.544, 6.183], [1.518, 5.007, 5.899], [0.704, 3.779, 6.619], [9.82, 8.814, 19.442], [4.626, 10.438, 19.883], [6.348, 6.461, 21.784], [9.848, 3.938, 21.594], [4.702, 6.789, 16.935], [8.098, 5.346, 22.076], [8.094, 9.225, 23.53], [10.283, 7.14, 17.811], [6.348, 3.936, 21.592], [8.166, 5.034, 19.846], [2.848, 6.46, 21.785], [9.831, 9.646, 17.582], [4.597, 5.346, 22.076], [1.096, 0.098, 22.062], [8.101, 6.786, 23.596], [7.443, 2.584, 19.342], [9.847, 1.217, 21.776], [8.215, 9.326, 15.607], [4.131, 1.055, 15.996], [9.746, 1.765, 18.076], [4.312, 2.624, 18.689], [4.595, 9.226, 23.533], [4.598, 6.785, 23.599], [1.136, 2.649, 19.586], [6.345, 9.189, 21.58], [4.596, 3.972, 23.545], [9.848, 6.463, 21.774], [4.596, 1.53, 23.59], [9.848, 9.192, 21.578], [6.348, 7.935, 23.166], [1.679, 6.537, 18.302], [6.338, 5.894, 17.951], [2.848, 9.186, 21.579], [5.432, 5.264, 13.412], [9.378, 3.346, 19.521], [5.831, 3.398, 16.388], [8.492, 3.666, 15.64], [1.097, 5.346, 22.074], [9.848, 7.934, 23.161], [1.098, 3.972, 23.546], [1.097, 1.529, 23.592], [1.37, 5.276, 19.832], [2.848, 7.935, 23.167], [2.847, 1.213, 21.774], [6.755, 0.31, 17.506], [3.912, 2.98, 16.715], [9.848, 2.679, 23.174], [6.347, 2.678, 23.172], [0.555, 4.529, 15.073], [10.455, 3.139, 16.355], [8.096, 3.972, 23.548], [1.774, 2.28, 16.96], [2.846, 3.936, 21.591], [4.528, 5.054, 20.042], [9.726, 4.409, 17.895], [4.596, 0.097, 22.06], [1.093, 6.785, 23.596], [6.347, 1.213, 21.778], [8.678, 0.523, 16.52], [2.987, 3.914, 19.539], [8.097, 1.53, 23.594], [2.909, 9.312, 19.42], [0.971, 10.479, 19.941], [2.21, 9.136, 14.826], [3.504, 7.594, 18.56], [1.096, 9.224, 23.532], [5.679, 10.357, 15.668], [8.097, 0.1, 22.061], [8.173, 10.397, 19.934], [0.09, 7.594, 14.985], [6.5, 0.782, 19.37], [2.847, 2.679, 23.17], [5.193, 8.598, 16.447], [3.239, 3.9, 14.994], [2.322, 0.212, 15.899], [8.353, 6.58, 16.274], [9.201, 5.394, 14.89], [10.492, 7.437, 12.814], [1.226, 8.043, 19.618], [10.15, 1.361, 15.532], [1.022, 1.216, 18.518], [6.681, 6.557, 12.594], [8.198, 7.666, 19.117], [3.717, 4.535, 12.456], [8.161, 6.134, 18.226], [9.393, 5.773, 13.026], [6.219, 4.238, 19.502], [9.4, 8.068, 16.307], [6.57, 3.764, 13.906], [3.088, 4.855, 17.706], [2.288, 10.382, 17.847], [2.068, 4.547, 13.886]]}, "structure_after_r2SCAN": {"cell_angstrom": [10.5, 10.5, 29.0], "elements": "O O Si O Si O O O O O Si Si O O O O O O O Si O O Si O O O O O Si O O O O Si O Si O Si O O Si O O O Si O O O Si O Si Si Si Si Si O O O O O O O O O Si Si Si Si O Si O Si Hf O O O Hf Hf O O O O O O Hf Hf O O O O O O O O O O O O O O O Hf Hf O O Hf Hf O O Hf Hf O O O Hf O O Hf Hf Hf O Hf O O O O O Hf O O Hf Hf O Hf O O O O Hf Hf O O Hf Hf O O Mg O Mg Mg O O Ti O O O Ti O Mg Ti O O O Ti", "tags": "00010011011110000011101100110101000001010110010010111111110011111000000011221221212122212111122122222211211112222122112211212112221121111212111211111111111111111111", "positions_angstrom": [[3.497, 2.172, 6.499], [4.709, 10.22, 8.826], [0.591, 2.062, 8.861], [7.447, 2.552, 9.667], [2.102, 1.363, 6.509], [1.678, 7.81, 5.401], [0.932, 1.922, 10.413], [1.491, 3.067, 12.79], [9.574, 1.588, 8.517], [8.783, 0.342, 10.559], [6.856, 4.008, 9.965], [9.28, 5.074, 11.533], [5.564, 3.933, 10.946], [1.025, 2.388, 5.844], [9.637, 4.157, 6.592], [4.038, 8.484, 6.053], [7.383, 0.137, 8.468], [5.687, 0.768, 6.659], [1.854, 6.474, 13.596], [3.923, 3.829, 10.919], [10.06, 6.237, 10.65], [10.448, 8.305, 9.134], [4.615, 1.133, 9.902], [7.84, 4.9, 10.85], [1.365, 6.654, 7.782], [8.922, 6.267, 8.213], [7.817, 7.513, 10.182], [2.365, 7.532, 10.027], [2.509, 8.99, 6.159], [4.911, 5.967, 14.967], [2.26, 10.498, 5.634], [5.585, 0.832, 11.153], [4.19, 7.248, 8.43], [8.236, 1.189, 9.336], [9.948, 6.637, 5.866], [6.011, 10.142, 7.8], [7.526, 5.428, 6.172], [3.73, 6.617, 9.818], [5.747, 3.474, 6.574], [2.371, 6.775, 16.221], [4.978, 2.168, 7.114], [3.391, 4.999, 9.879], [9.855, 3.591, 11.456], [4.911, 2.234, 8.757], [9.001, 5.64, 6.721], [5.044, 6.803, 10.759], [5.216, 6.1, 6.534], [1.629, 1.094, 8.058], [6.933, 2.966, 15.253], [0.963, 3.523, 8.221], [1.778, 7.51, 14.899], [9.279, 7.162, 9.518], [6.209, 10.323, 12.306], [0.375, 2.399, 11.853], [6.524, 7.424, 11.222], [3.559, 2.24, 10.684], [5.337, 10.171, 13.639], [9.747, 9.028, 12.282], [6.573, 4.87, 8.627], [2.074, 9.091, 7.712], [7.692, 0.235, 12.792], [6.218, 8.956, 11.48], [10.166, 1.166, 12.584], [7.085, 1.336, 15.267], [9.15, -0.026, 12.097], [6.244, 4.941, 7.02], [4.938, 7.596, 7.062], [1.471, 7.997, 8.707], [6.199, 8.6, 7.334], [1.042, 6.544, 6.183], [1.518, 5.007, 5.899], [0.704, 3.779, 6.619], [9.808, 8.648, 19.339], [4.611, 10.232, 19.788], [6.342, 6.241, 21.678], [9.842, 3.718, 21.488], [4.649, 6.634, 16.84], [8.091, 5.126, 21.97], [8.087, 9.005, 23.424], [10.234, 6.987, 17.725], [6.342, 3.716, 21.487], [8.162, 4.857, 19.724], [2.841, 6.24, 21.68], [9.811, 9.491, 17.467], [4.591, 5.126, 21.97], [1.09, -0.122, 21.956], [8.094, 6.566, 23.49], [7.435, 2.39, 19.238], [9.84, 0.997, 21.67], [8.11, 9.182, 15.563], [4.124, 0.906, 15.891], [9.72, 1.588, 17.971], [4.159, 2.37, 18.567], [4.589, 9.006, 23.428], [4.591, 6.565, 23.494], [1.117, 2.456, 19.449], [6.338, 8.969, 21.475], [4.589, 3.752, 23.44], [9.841, 6.243, 21.668], [4.589, 1.31, 23.485], [9.841, 8.972, 21.473], [6.342, 7.715, 23.061], [1.615, 6.341, 18.21], [6.295, 5.764, 17.853], [2.841, 8.966, 21.474], [5.425, 5.209, 13.291], [9.389, 3.168, 19.401], [5.766, 3.296, 16.338], [8.419, 3.557, 15.582], [1.09, 5.126, 21.969], [9.841, 7.714, 23.056], [1.092, 3.752, 23.441], [1.09, 1.309, 23.487], [1.331, 5.078, 19.747], [2.841, 7.715, 23.061], [2.84, 0.993, 21.669], [6.684, 0.141, 17.433], [3.858, 2.812, 16.616], [9.841, 2.459, 23.068], [6.34, 2.459, 23.067], [0.492, 4.418, 14.997], [10.402, 2.974, 16.227], [8.089, 3.752, 23.443], [1.703, 2.016, 16.756], [2.839, 3.716, 21.485], [4.532, 4.827, 19.925], [9.774, 4.228, 17.79], [4.589, -0.123, 21.955], [1.086, 6.565, 23.491], [6.34, 0.993, 21.672], [8.598, 0.383, 16.464], [2.963, 3.728, 19.44], [8.09, 1.31, 23.489], [2.893, 9.107, 19.32], [0.957, 10.286, 19.831], [2.247, 9.01, 14.748], [3.464, 7.384, 18.462], [1.089, 9.005, 23.427], [5.648, 10.191, 15.588], [8.091, -0.12, 21.955], [8.177, 10.203, 19.82], [0.068, 7.56, 14.93], [6.483, 0.583, 19.301], [2.841, 2.459, 23.065], [5.142, 8.434, 16.371], [3.165, 3.771, 14.931], [2.327, 0.086, 15.815], [8.317, 6.434, 16.19], [9.137, 5.26, 14.821], [10.48, 7.378, 12.778], [1.204, 7.857, 19.514], [9.968, 1.24, 15.39], [1.014, 1.015, 18.39], [6.694, 6.575, 12.592], [8.151, 7.535, 18.994], [3.664, 4.498, 12.408], [8.106, 5.999, 18.123], [9.379, 5.719, 12.989], [6.249, 4.075, 19.417], [9.34, 7.949, 16.238], [6.501, 3.683, 13.85], [3.007, 4.654, 17.605], [2.285, 10.186, 17.751], [2.022, 4.476, 13.842]]}, "run_times": ["melt and quench of 2 cells with the learned potential PET-MAD, 64 runs (164 atoms): 3,174 to 5,339 s each on 4 vCPUs (AMD EPYC, Intel Xeon).", "r²SCAN relaxation, 128 runs (164 atoms): 105 to 850 s each on 16 vCPUs (AMD EPYC, Intel Xeon).", "HSE06 single point, 4 runs (164 atoms): 424 to 1,184 s each on 16 vCPUs (AMD EPYC, Intel Xeon)."]}